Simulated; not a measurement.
{"formula": "SrTiO3", "space_group": "Pm-3m", "property": "a dopant's or impurity's charge states, levels and formation energy", "of": {"defect": "Hf on Ti's site"}, "series": ["Guests on Ti's site in SrTiO3 (Pm-3m)", "Hf on Ti's site in different crystals"], "results": {"r²SCAN": {"method": {"name": "r²SCAN supercell at one k-point, searched from several starting structures in PBEsol, corrected for its size, and set against HSE06's band edges, with the energies of the states that are stable or nearly so from a larger supercell of 130 atoms", "program": "VASP 6.6.1 for the supercells and the alignment of the band edges, and our DFT code for the host's permittivities, gap in HSE06 and competing phases, with our own scripts for the search, the relaxations and the size correction", "known_error": "As it's run here, against 33 measured levels of 4d and 5d metals on a site (21 in Si or Ge), this method was 0.18 eV off on average, or 14% of the gap (35% at worst), and mostly too high, where guessing mid-gap is 26% off. Any that it didn't find in the gap (5) count as at its edge. That passed our mark. The tests of the method as it's run here weren't blind: the calculation, and our rules for which values count, were refined after results on those cases had been seen, though nothing was fitted to them. Formation energies were checked only for 8 interstitial 3d metals in Si, and were 0.43 eV (16%) from measured ones on average, and mostly too low.", "formation_energies": "They are VASP's, all raised by 0.43 eV, which is our DFT code's difference from it on single points at a charge of 0, each with its own elements. That is because VASP's PAW files here are lighter. The codes' difference can change with the guest's valence and bonds, so at another charge most of that shift may not apply."}, "values": {"host_band_gap_in_HSE06_eV": 3.33, "stable_charges": [0], "transition_levels": [], "formation_energy_with_fermi_level_at_valence_band_top_eV": {"0": 0.35}, "formation_energy_with_fermi_level_in_mid_gap_eV": 0.35, "growth_for_these_energies": {"favours_the_defect": "most", "chemical_potentials_from_elements_at_0_K_eV": {"Hf": -9.84, "Ti": -8.87}, "in_equilibrium_with": ["solid SrHfO₃ from the Materials Project"]}}, "bader_charges": {"method": "Bader's partition of r²SCAN's density in our DFT code, on VASP's structures and spins, in units of e. They are usually much smaller than formal charges.", "by_the_cell's_charge": {"0": {"guest": 2.65, "atom_that_it_replaces": 2.34, "nearest_neighbours": [{"element": "O", "count": 6, "mean_charge": -1.36, "in_the_perfect_crystal": -1.32}]}}}, "second_code": {"method": "Our DFT code repeated the stable states in r²SCAN as single points on VASP's structures and spins, with its own PAW files and its own energies of the elements. It then searched each for a lower electronic state, with the spin free and the atoms held. The structures, the band edges, any change in a larger supercell and any hydrogen-like estimate are taken from the first calculation, so those aren't checked. For a localised carrier only the closed shell at its structure was repeated, since its energy is taken from that.", "formation_energy_from_the_elements_in_mid_gap": {"dft_eV": -0.62, "difference_as_percent": 41.0}, "search_by_charge": {"0": "It found no state more than 0.05 eV lower."}}}, "HSE06": {"method": {"name": "HSE06 supercell at one k-point, with the atoms relaxed from where r²SCAN left them after a search in PBEsol, and corrected for its size, with r²SCAN's changes of energy in a larger supercell of 130 atoms", "program": "Our DFT code, after the semilocal runs in VASP 6.6.1, with our own scripts for the search, the relaxations and the size correction", "known_error": "As it's run here, against 33 measured levels of 4d and 5d metals on a site (21 in Si or Ge), this method was 0.12 eV off on average, or 10% of the gap (32% at worst), and mostly too high, where guessing mid-gap is 26% off. Any that it didn't find in the gap (6) count as at its edge. That passed our mark. The tests of the method as it's run here weren't blind: the calculation, and our rules for which values count, were refined after results on those cases had been seen, though nothing was fitted to them."}, "values": {"host_band_gap_eV": 3.33, "stable_charges": null, "transition_levels": [{"charges": "+1/0", "above_valence_band_eV": null, "below_conduction_band_eV": null}]}}, "DD-RSH-CAM": {"method": {"name": "DD-RSH-CAM supercell at one k-point, with the atoms relaxed from where r²SCAN left them after a search in PBEsol, and corrected for its size, with r²SCAN's changes of energy in a larger supercell of 130 atoms", "program": "Our DFT code, after the semilocal runs in VASP 6.6.1, with our own scripts for the search, the relaxations and the size correction", "known_error": "As it's run here, against 31 measured levels of 4d and 5d metals on a site (21 in Si or Ge), this method was 0.17 eV off on average, or 13% of the gap (32% at worst), and mostly too high, where guessing mid-gap is 25% off. Any that it didn't find in the gap (6) count as at its edge. That passed our mark. It gave no value for 2 more. The tests of the method as it's run here weren't blind: the calculation, and our rules for which values count, were refined after results on those cases had been seen, though nothing was fitted to them."}, "values": {"host_band_gap_eV": 4.27, "stable_charges": null, "transition_levels": [{"charges": "+1/0", "above_valence_band_eV": null, "below_conduction_band_eV": null}]}}}, "formation_energy_from_the_elements_in_mid_gap": {"about": "The guest comes from its element at 0 K, and any atom that it replaces returns to its own, so no compound limits their chemical potentials. The Fermi level is in the middle of HSE06's gap, and each method has its own lowest charge there. The elements have r²SCAN's structures and magnetic orders in each method, but for weak moments and moves worth under 0.05 eV, and any change that r²SCAN found in a larger supercell is added in each. Unless it's noted otherwise, the r²SCAN and rev-vdW-DF2 values are VASP's, shifted by our DFT code's difference from it on single points in r²SCAN. The HSE06 value comes from the same code and supercells as its levels, with no dispersion forces. The rev-vdW-DF2 value comes from single points in VASP on r²SCAN's structures and spins, at each charge within 0.5 eV of the lowest in r²SCAN. HSE06's and rev-vdW-DF2's formation energies haven't been checked against measurements. HSE06's value rests on elemental Hf and Ti, and a hybrid is poorly suited to a metal with partly filled d bands. The shift of VASP's values is 0.43 eV upwards.", "r²SCAN": {"program": "VASP, shifted towards our DFT code", "charge": 0, "energy_eV": -0.62}, "HSE06": {"program": "our DFT code", "charge": 0, "energy_eV": -0.6, "by_charge_with_fermi_level_at_valence_band_top_eV": {"0": -0.6}}, "rev-vdW-DF2": {"program": "VASP, shifted towards our DFT code", "charge": 0, "energy_eV": -0.44}, "agreement": {"on_the_sign": "they agree", "spread_eV": 0.18, "spread_as_percent_of_the_mean_size": 33}}, "explaining_quantities": {"about": "These are for the first supercell, and the charges that came out stable, except those whose energy is only an estimate. Each functional relaxes from the last one's structure, and stops once it's predicted to gain under 8 meV more (16 in r²SCAN, after its first step), so distances may be a few hundredths of an Å off its own minimum, or still the last one's. One k-point can split bonds that should be equal, by as much as 6% for a soft centre in a narrow gap, and so a splitting of that size doesn't show a real distortion. A guest's move off its site may be false too. Orbitals are Kohn–Sham ones at the supercell's one k-point, which misses the band edges, and count from that functional's own valence-band top with no correction for the cell's charge, so they aren't transition levels. The nearest atoms needn't all be bonded.", "host_band_edges_on_r²SCAN's_structure_with_the_mean_potentials_aligned": {"r²SCAN": {"valence_band_top_eV": 0.0, "conduction_band_bottom_eV": 2.24}, "HSE06": {"valence_band_top_eV": -0.7, "conduction_band_bottom_eV": 2.63}}, "r²SCAN": {"moments_and_shares": "within VASP's atomic spheres", "nearest_atoms_of_the_replaced_atom_Å": {"O": [1.95, 1.95, 1.95, 1.95, 1.95, 1.95]}, "by_charge": {"+1": {"is_settled": false, "nearest_atoms_Å": {"O": [2.02, 2.02, 2.02, 2.03, 2.03, 2.05]}, "guest_off_its_site_Å": 0.02, "largest_move_of_a_host_atom_Å": 0.33, "percent_of_the_trapped_carrier_on_the_guest": 1}, "0": {"nearest_atoms_Å": {"O": [2.02, 2.02, 2.02, 2.03, 2.03, 2.03]}, "guest_off_its_site_Å": 0.01, "largest_move_of_a_host_atom_Å": 0.24, "the_cell's_moment_μB": 0, "highest_filled_orbital": {"eV": -0.34, "percent_on_the_guest": 0}, "lowest_empty_orbital": {"eV": 2.67, "percent_on_the_guest": 1}}}}, "HSE06": {"moments_and_shares": "Hirshfeld's and Voronoi's, in our DFT code", "nearest_atoms_of_the_replaced_atom_Å": {"O": [1.95, 1.95, 1.95, 1.95, 1.95, 1.95]}, "by_charge": {"+1": {"is_settled": false, "nearest_atoms_Å": {"O": [2.03, 2.04, 2.04, 2.04, 2.05, 2.07]}, "guest_off_its_site_Å": 0.03, "largest_move_of_a_host_atom_Å": 0.35, "the_cell's_moment_μB": 1, "moment_on_the_guest_μB": 0.0, "highest_filled_orbital": {"eV": -0.31, "percent_on_the_guest": 0}, "lowest_empty_orbital": {"eV": 1.17, "percent_on_the_guest": 1}}, "0": {"is_settled": false, "nearest_atoms_Å": {"O": [2.04, 2.04, 2.04, 2.04, 2.04, 2.05]}, "guest_off_its_site_Å": 0.0, "largest_move_of_a_host_atom_Å": 0.23, "the_cell's_moment_μB": 0, "highest_filled_orbital": {"eV": -0.32, "percent_on_the_guest": 0}, "lowest_empty_orbital": {"eV": 3.82, "percent_on_the_guest": 1}}}}, "DD-RSH-CAM": {"moments_and_shares": "Hirshfeld's and Voronoi's, in our DFT code", "nearest_atoms_of_the_replaced_atom_Å": {"O": [1.95, 1.95, 1.95, 1.95, 1.95, 1.95]}, "by_charge": {"+2": {"is_settled": false, "nearest_atoms_Å": {"O": [1.94, 1.94, 2.03, 2.04, 2.07, 2.08]}, "guest_off_its_site_Å": 0.21, "largest_move_of_a_host_atom_Å": 0.75, "the_cell's_moment_μB": 0, "highest_filled_orbital": {"eV": -0.17, "percent_on_the_guest": 0}, "lowest_empty_orbital": {"eV": 4.84, "percent_on_the_guest": 1}}, "+1": {"is_settled": false, "nearest_atoms_Å": {"O": [2.04, 2.04, 2.04, 2.04, 2.06, 2.07]}, "guest_off_its_site_Å": 0.03, "largest_move_of_a_host_atom_Å": 0.33, "the_cell's_moment_μB": 1, "moment_on_the_guest_μB": 0.0, "highest_filled_orbital": {"eV": -0.31, "percent_on_the_guest": 0}, "lowest_empty_orbital": {"eV": 2.58, "percent_on_the_guest": 1}}, "0": {"is_settled": false, "nearest_atoms_Å": {"O": [2.04, 2.04, 2.05, 2.05, 2.05, 2.05]}, "guest_off_its_site_Å": 0.0, "largest_move_of_a_host_atom_Å": 0.2, "the_cell's_moment_μB": 0, "highest_filled_orbital": {"eV": -0.3, "percent_on_the_guest": 0}, "lowest_empty_orbital": {"eV": 4.78, "percent_on_the_guest": 1}}}}}, "structure": {"host": {"relaxed_in": "r²SCAN", "relaxed_by": "our DFT code", "cell": {"a": 3.907}, "sites": [["Sr", "1a", 0, 0, 0], ["Ti", "1b", 0.5, 0.5, 0.5], ["O", "3c", 0, 0.5, 0.5]], "starting_structure": "a measured one from the Crystallography Open Database"}, "defect_in_r²SCAN": {"supercell_vectors_Å": [[3.907, 7.813, 3.907], [3.907, 3.907, -7.813], [-3.907, 7.813, -3.907]], "the_16_nearest_atoms_from_the_guest_by_charge_Å": {"+1, not settled": [["O", -0.04, -0.02, 2.01], ["O", 0.24, -2.01, -0.04], ["O", 0.04, 0.04, -2.02], ["O", -0.24, 2.02, 0.01], ["O", 2.02, 0.21, 0.02], ["O", -2.03, -0.31, -0.04], ["Sr", -1.95, -1.97, 1.99], ["Sr", 1.99, -1.95, -1.98], ["Sr", 2.01, -1.96, 1.96], ["Sr", 2.0, 1.97, 1.97], ["Sr", 1.98, 1.99, -1.99], ["Sr", -1.96, 2.0, 2.0], ["Sr", -1.96, -1.98, -2.03], ["Sr", -1.96, 2.0, -2.03], ["Ti", 0.04, -3.9, 0.0], ["Ti", -3.91, 0.11, -0.01]], "0": [["O", -2.01, -0.2, -0.12], ["O", 0.14, 0.09, -2.02], ["O", -0.2, 2.01, 0.1], ["O", 0.21, -2.02, -0.08], ["O", 2.01, 0.2, 0.13], ["O", -0.13, -0.09, 2.02], ["Sr", -1.97, 1.98, -1.96], ["Sr", -1.97, -1.98, -1.98], ["Sr", -1.97, -1.98, 1.98], ["Sr", 1.98, 1.98, -1.97], ["Sr", 2.0, -1.97, -1.98], ["Sr", -1.98, 1.97, 1.98], ["Sr", 1.99, -1.98, 1.98], ["Sr", 1.99, 1.99, 2.0], ["Ti", -3.91, -0.01, 0.0], ["Ti", -0.01, 3.92, 0.0]]}}}, "notes": {"on all the methods": ["The perfect crystal gains by a distortion that a defect or a carrier set off in another calculation, so it is probably unstable at 0 K. These numbers count from the undistorted form, and a state whose cell has taken up that distortion comes out too low.", "Charges from +2 to −2 were calculated, in a supercell of 60 atoms whose images lie 9.6 Å apart. There, at one mean-value k-point, away from Γ, VASP relaxed 33 defect structures with PBEsol, and then, with r²SCAN, the best at each charge that the defect held. A relaxation stops, often at its first step in the second functional, once it is predicted to gain under 4 meV more in the first or 8 meV in the second (16 after its first step), and that gain is counted. One that runs out of steps may have up to 50 meV left. The size correction (after Kumagai and Oba) uses a static permittivity taken as over 200. In our DFT code's perturbation theory with r²SCAN a polar vibration is imaginary, at 91i cm⁻¹, so the crystal has no static permittivity of its own, and that vibration is taken as real and very soft. Of the structures in PBEsol, 16 began from random distortions, at charges of +2 and 0, and twelve of these came to no usable end. Where PBEsol left other forms near the best there, the lowest few were relaxed in r²SCAN too. That stage found no clearly lower state that is counted. Since the first supercell's size can decide between close structures, one more of them, at a charge of 0, was relaxed in r²SCAN in a larger one too. No clearly lower state came of that.", "An electron that might trap itself beside it wasn't sought.", "Only the nearest neighbours are listed, so longer bonds may be left out.", "Every value leaves out spin–orbit coupling, which in r²SCAN narrows the host's gap by 0.02 eV (1%). It is strong in the 5d shell of Hf, so any level or spin that involves that shell is less sure.", "The host was relaxed with its symmetry kept. On a coarser k-mesh that both codes took, VASP's gap with the supercell's PAW files differs from our DFT code's in HSE06 by −0.077 eV (−2.3%), and in DD-RSH-CAM by −0.089 eV (−2.1%). The conduction-band bottom is set by our DFT code's gap, so depths below it from VASP's cells would change by as much against VASP's own.", "DD-RSH-CAM's share of exact exchange comes from the electronic permittivity in r²SCAN, and wasn't made self-consistent. Fitted to the screening in the random-phase approximation on r²SCAN's bands, its inverse range is 1.43 Å⁻¹.", "The search can still miss a lower structure. In 91 settled defects of a random sample, twelve further random starting structures at each charge that they held lowered the least energy at some Fermi level by over 0.1 eV in 11, in r²SCAN's first supercell. The median of those falls was 0.4 eV (17% of the gap), and the largest 1.9 eV. Counting unstable charges too, 27 of 424 states fell by over 0.1 eV. This record's values include no such further random structures.", "To scale any error here, 0.1 eV is 3% of this crystal's gap in HSE06. The tests and other runs of ours that the methods' notes cite mostly used earlier builds of the programs."], "on r²SCAN": ["Aligned by the mean electrostatic potential, HSE06's valence-band top lies 0.70 eV below r²SCAN's, and its conduction-band bottom 0.39 eV above r²SCAN's, whose gap is 2.24 eV with the supercell's settings. Unless it is said below, a deep level stays put while those edges move, so its depth changes by that edge's shift.", "With r²SCAN, VASP also relaxed the states that are stable or nearly so in a larger supercell, of 130 atoms whose images lie 12.4 Å apart, and corrected them likewise. That changed their energies by −0.09 eV at +1 with the hole trapped and −0.06 eV at 0. The results include those changes, while the structures and the relaxation that follows a capture are the first cell's. Any other charge takes the change of the nearest one that was repeated without a trapped carrier. Counting from the valence-band top, the first cell alone gave (+1/0) at 0.14 eV. Not all of that is settled.", "At a charge of 0, it has 6 O at 2.03 Å, where Ti had 6 O at 1.95 Å. At a charge of +1 the defect has the localised hole. 54% of its orbital is on one O, with 21% in all on two more O nearby. The first O's 2 bonds to Ti, of 1.96 Å, lengthen by 0.09 Å, and its 4 bonds to Sr, of 2.58 to 2.95 Å, change by between −0.04 and +0.10 Å. Farther out, three O at 2.73 to 5.14 Å move most, by 0.13 to 0.16 Å.", "At a charge of +2 it or the atoms near it can rearrange, but the best such structure that was found misses being stable by 0.45 eV where it comes nearest: it has 6 O at 1.92 to 2.07 Å, where Ti had 6 O at 1.95 Å, and 2 O atoms have moved 0.7 Å off their sites, and two O have formed a bond of 1.54 Å.", "The following capture's numbers are only for information, and aren't settled, since the energy of one of its two charges isn't. At a charge of +1 the defect can capture an electron from the conduction-band bottom, which frees 3.16 eV. The atoms then move, by 2.4 amu^½ Å in mass-weighted distance, and give 0.84 eV to phonons, so the emission peaks at 2.33 eV. Of that relaxation, 0.32 eV is the correction for the cell's size, mostly for the ions' polarisation beyond it. The motion and its forces are only those within the cell. By the forces that set off that motion, the phonons' mean energy is 62 meV, and so the Huang–Rhys factor is 13. That makes the band 0.54 eV wide at half its height in the cold, and 0.59 eV at 300 K. The two states' parabolas cross 1.6 eV up, which is the classical barrier to capture without light. Any error in HSE06's gap passes into these energies.", "Where Hf has a partly filled d or f shell, its levels are less sure, since r²SCAN misplaces such a shell.", "A hole traps itself beside it by 0.17 eV, and in the perfect crystal by perhaps 0.15 eV, so the defect hardly binds it, and the energy and levels at a charge of +1 aren't counted.", "These numbers aren't settled, and are only for information. With the Fermi level at the valence-band top, the formation energy came out at 0.64 eV at a charge of +2 and 0.18 eV at +1. A localised carrier's energy is from an orbital of the distorted cell without it, and moves with its band edge from r²SCAN to HSE06. Counted from the valence-band top, the runs put the level (+1/0) at 0.17 eV.", "O₂ is taken as no richer than at 1000 K and 1 bar, and all else is at 0 K.", "In such a compound of Ti, HSE06's gap may be too wide as well as too narrow, and the levels' depths err with it. The edges' error also passes into the formation energies of charged states, and of those with a shallow or localised carrier.", "The chemical potentials rest on energies at 0 K in r²SCAN, by our DFT code, of the elements, the host and any competing phases, each relaxed within its symmetry and searched for lower magnetic states in small cells. Those phases were picked from lists of known and predicted crystals by earlier calculations and learned potentials' estimates, so one may have been missed. Unmeasured cells that seem to be only the host with a little of the guest weren't counted.", "The formation energy depends only on the difference between the two chemical potentials, and other pairs may give the same."], "on HSE06": ["Our DFT code then relaxed the perfect cell and three of the defect's structures in HSE06, on the same lattice. The perfect cell's atoms hardly moved. The valence-band top is the perfect cell's highest level, moved by HSE06's step from its k-point to the true top, and the gap of 3.3 eV is HSE06's by our DFT code.", "The study in r²SCAN has these doubts. A hole traps itself beside it by 0.17 eV, and in the perfect crystal by perhaps 0.15 eV, so the defect hardly binds it, and the energy and levels at a charge of +1 aren't counted. The hybrid started only from its structures, so a level beside a charge of +1 isn't settled here either.", "At each structure's end our DFT code searched for a lower electronic state, with the net spin free. The atoms were held in that search, so it can miss a state that is lower only once they have moved. For the states that count it found none more than 0.03 eV lower.", "With r²SCAN, VASP also relaxed the states that are stable or nearly so in a larger supercell, of 130 atoms whose images lie 12.4 Å apart, and corrected them likewise. That changed their energies by −0.09 eV at +1 and −0.06 eV at 0. HSE06 wasn't run in that cell, and its energies at those charges are given the same changes. Any other charge takes the change of the nearest one that was repeated without a trapped carrier. Where its own hole is spread and not trapped, that state takes the change of the one without it.", "As the Fermi level rises through the gap, the defect's charge seems to go from +1 to 0. (+1/0) isn't settled, and came out 0.12 eV above the valence-band top and 3.21 eV below the conduction-band bottom. No negative state was found to be stable in the gap.", "Counting from the valence-band top, the study from r²SCAN's energies, in the same gap, has (+1/0) at 0.17 eV. That study's energy at a charge of +1 isn't plain r²SCAN's, whose self-interaction tends to spread a carrier. The trapped hole's energy is taken from its orbital, as calculated in the same structure without that carrier. Not all of that study's levels are settled.", "At a charge of 0, it has 6 O at 2.04 Å, where Ti had 6 O at 1.95 Å. At a charge of +1, with one unpaired electron and 66% of the atoms' spin on one O, it has 6 O at 2.03 to 2.07 Å, where Ti had 6 O at 1.95 Å.", "At a charge of +2 it can rearrange, but the best such structure that was found misses being stable by 0.13 eV where it comes nearest: it has 6 O at 1.94 to 2.08 Å, where Ti had 6 O at 1.95 Å, and 2 O atoms have moved 0.7 Å off their sites, and two O have formed a bond of 1.49 Å.", "The defect's own relaxation in HSE06 gained 0.10 eV at +2, 0.06 eV at +1 and 0.06 eV at 0.", "Where Hf has a partly filled d or f shell, its levels are less sure, since its starting structures and spins come from semilocal functionals, and a hybrid too can misplace such a shell.", "In such a compound of Ti, HSE06's gap may be too wide as well as too narrow, and the levels' depths err with it.", "The search can miss holes that are trapped on separate anions, and the hybrid was given a further start for them only where its notes say so, on one choice of atoms. So a state with several holes may lie lower than any here, by some tenths of an eV or more, which would move or add levels on the valence band's side."], "on DD-RSH-CAM": ["Our DFT code then relaxed the perfect cell and three of the defect's structures in DD-RSH-CAM, on the same lattice. The perfect cell's atoms hardly moved. The valence-band top is the perfect cell's highest level, moved by DD-RSH-CAM's step from its k-point to the true top, and the gap of 4.3 eV is DD-RSH-CAM's by our DFT code. DD-RSH-CAM's share of exact exchange falls from 100% at short range to 18% at long range, which is the inverse of the crystal's electronic permittivity, and is half way between at 0.3 Å. Where a band edge is made of d levels whose shell isn't full, DD-RSH-CAM's gap can be far too wide: by 1 to 3 eV in the monoxides from MnO to NiO (Liu et al., 2020, J. Phys.: Condens. Matter 32, 015502). In our tests it is 0.7 eV too wide in TiO₂, whose shell is empty, and in LiCoO₂, whose cobalt has no moment, it is 6.5 eV where HSE06 gives 4.2.", "The study in r²SCAN has these doubts. A hole traps itself beside it by 0.17 eV, and in the perfect crystal by perhaps 0.15 eV, so the defect hardly binds it, and the energy and levels at a charge of +1 aren't counted. The hybrid started only from its structures, so a level beside a charge of +1 isn't settled here either.", "At a charge of +2, some of the holes are in a bond between the host's own O atoms. In DD-RSH-CAM the lowest such bond that we found in the perfect crystal, calculated likewise, has its own level (+2/0) 1.04 eV above the valence-band top. The defect's state in DD-RSH-CAM lies 1.00 eV higher than it would with such holes in such bonds far away (by that bond's energy in the first supercell), so they are taken as the host's, and that method counts no charge from +2 up. Whether a charge more positive than +1 is stable isn't known.", "At each structure's end our DFT code searched for a lower electronic state, with the net spin free. The atoms were held in that search, so it can miss a state that is lower only once they have moved. For the states that count it found none more than 0.03 eV lower.", "With r²SCAN, VASP also relaxed the states that are stable or nearly so in a larger supercell, of 130 atoms whose images lie 12.4 Å apart, and corrected them likewise. That changed their energies by −0.09 eV at +1 and −0.06 eV at 0. DD-RSH-CAM wasn't run in that cell, and its energies at those charges are given the same changes. Any other charge takes the change of the nearest one that was repeated without a trapped carrier. Where its own hole is spread and not trapped, that state takes the change of the one without it.", "As the Fermi level rises through the gap, the defect's charge seems to go from +2 to +1, then 0. (+2/+1) isn't settled, and came out 0.23 eV above the valence-band top and 4.04 eV below the conduction-band bottom. (+1/0) isn't settled, and came out 0.79 eV above the valence-band top and 3.48 eV below the conduction-band bottom. No negative state was found to be stable in the gap.", "Counting from the valence-band top, the study from r²SCAN's energies, in HSE06's gap of 3.3 eV, has (+1/0) at 0.17 eV. That puts (+1/0) 3.16 eV below HSE06's conduction-band bottom. That study's energy at a charge of +1 isn't plain r²SCAN's, whose self-interaction tends to spread a carrier. The trapped hole's energy is taken from its orbital, as calculated in the same structure without that carrier. Not all of that study's levels are settled.", "At a charge of 0, it has 6 O at 2.05 Å, where Ti had 6 O at 1.95 Å. At a charge of +1, with one unpaired electron and 74% of the atoms' spin on one O, it has 6 O at 2.04 to 2.07 Å, where Ti had 6 O at 1.95 Å. At a charge of +2, it has 6 O at 1.94 to 2.08 Å, where Ti had 6 O at 1.95 Å, and 2 O atoms have moved 0.7 to 0.8 Å off their sites, and two O have formed a bond of 1.47 Å.", "The defect's own relaxation in DD-RSH-CAM gained 0.15 eV at +2, 0.15 eV at +1 and 0.12 eV at 0.", "The following capture's numbers are only for information, and aren't settled, since its level isn't. At a charge of +1 the defect can capture an electron from the conduction-band bottom, which frees 3.48 eV. The atoms then move, by 2.5 amu^½ Å in mass-weighted distance, and give 1.18 eV to phonons, so the emission peaks at 2.30 eV. Of that relaxation, 0.20 eV is the correction for the cell's size, mostly for the ions' polarisation beyond it. The motion and its forces are only those within the cell. By the forces that set off that motion, the phonons' mean energy is 63 meV, and so the Huang–Rhys factor is 19. That makes the band 0.64 eV wide at half its height in the cold, and 0.70 eV at 300 K. The two states' parabolas cross 1.1 eV up, which is the classical barrier to capture without light. Any error in DD-RSH-CAM's gap passes into these energies.", "Where Hf has a partly filled d or f shell, its levels are less sure, since its starting structures and spins come from semilocal functionals, and a hybrid too can misplace such a shell. That near the valence-band top, and at so high a charge, (+2/+1) may not lie in the gap at all, given the error of the correction for the cell's size.", "The search can miss holes that are trapped on separate anions, and the hybrid was given a further start for them only where its notes say so, on one choice of atoms. So a state with several holes may lie lower than any here, by some tenths of an eV or more, which would move or add levels on the valence band's side.", "This Hf has no valence electron left to give once the defect's charge is 0, so at +2 the further holes are on the host's atoms."]}, "run_times": ["HSE06 single point, with a search for lower states, in our DFT code (60 atoms): 207 s on 8 vCPUs (AMD EPYC).", "HSE06 relaxation, with a search for lower states, in our DFT code, 4 runs (60 atoms): 83 to 1,846 s each on 8 vCPUs (AMD EPYC, Intel Xeon).", "HSE06 band edges of the host in our DFT code (5 atoms): 6 s on 16 vCPUs (AMD EPYC).", "DD-RSH-CAM single point, with a search for lower states, in our DFT code, 2 runs (60 atoms): 273 to 386 s each on 8 vCPUs (AMD EPYC, Intel Xeon).", "DD-RSH-CAM relaxation, with a search for lower states, in our DFT code, 4 runs (60 atoms): 120 to 2,868 s each on 8 vCPUs (AMD EPYC, Intel Xeon).", "DD-RSH-CAM band edges of the host in our DFT code (5 atoms): 7 s on 16 vCPUs (AMD EPYC).", "HSE06 single point of a reference in our DFT code, 2 runs (2 atoms): 37 to 61 s each on 8 vCPUs (AMD EPYC).", "r²SCAN single point, with a search for lower states, in our DFT code, 3 runs (60 atoms): 43 to 75 s each on 8 vCPUs (AMD EPYC, Intel Xeon).", "r²SCAN single point of a reference in our DFT code, 2 runs (2 atoms): 6 to 7 s each on 8 vCPUs (AMD EPYC)."]}